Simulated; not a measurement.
{"material": "amorphous Hf₀.₉Y₀.₁O₁.₉₅ on Ge", "family": "amorphous insulators on silicon, germanium and other cubic channels", "design": {"channel": "Ge", "host": "Hf", "guest": "Y", "share": 0.1, "nitrogen": 0}, "what": "one periodic stack of amorphous Hf₀.₉Y₀.₁O₁.₉₅ and Ge(001), with two interfaces", "formula": "Hf37Y4Ge88O96", "method": "A stack is periodic, with two abrupt interfaces on Ge(001), and has no native oxide, interlayer, hydrogen or fixed charge. The insulator has just enough extra anions to take the electrons of the faces' cut bonds. The insulator was melted and quenched between the faces by the learned potential PET-MAD, with every mass set to 25 u, under restraints that keep the channel whole, its back bonds free of anions, the anions apart and the film unpolarised. Then r²SCAN relaxed it for up to about eight steps at one k-point, with the channel's inner planes held, and lined up the two sides by the potentials at their atoms. The insulator's edges are medians over 6 cells of the glass alone, which PET-MAD quenched and r²SCAN relaxed. They are from PBE0 with 1/ε∞ of exact exchange, in one snapshot of PET-MAD's zero-point and 300 K vibrations. The channel's edges are HSE06's at r²SCAN's lattice, with the valence edge raised as spin–orbit coupling raises r²SCAN's. The code is our DFT code, but for the channel's lattice and spin–orbit shift and the glass's ε∞, which are VASP's.", "check_against_measurements": {"summary": "This method failed its check, against internal photoemission from one group on 12 channels and photoemission from seven groups on silicon. Between channels, a change in the insulator's conduction edge over the channel's valence edge was 0.68 eV off (root mean square), where 0.5 was allowed and predicting no change gives 0.70. A change of insulator was 0.69 eV off for electrons, against 0.64, and 0.87 for holes, against 0.92. Without silica, both were about twice as far off as predicting no change. Against internal photoemission, the conduction edges of insulators other than silica lay 0.5 eV too low on silicon, on average, and 0.5 eV too high on germanium. Barriers for holes were 0.7 eV too high on average, and Al₂O₃'s and HfO₂'s on silicon 0.9 to 2.3 eV too high. Nine of the alloy channels weren't compared, SiGe among them. The channel's gap, which the barrier for electrons subtracts, is unchecked, as are the density, the permittivity and the bonds.", "properties": {}}, "caveats": ["The potential feels no long-range field, and it sets where the ions near the interface end up, and so the interface's dipole. Melting eight pairs again in r²SCAN moved their mean barriers by up to 0.7 eV, and the standard errors leave that out.", "A stack has a gap if r²SCAN gives it over 0.3 eV at its one k-point. The others are averaged in, and the mean is unsound if they are the majority.", "By our own rule, a cell is partly crystallised if its cations' strongest Bragg peak is over half a perfect crystal's. Glassy ones have 0.15 to 0.4 of it, and some lie between.", "The hybrid's gaps of these glasses can miss those of real films by about 2 eV either way. Silica's is 9.9 eV against a measured 8.9 (Afanas'ev and Stesmans, 2000)."], "against_photoemission": "This very pair wasn't compared. In the check's HfO₂ on Ge, the insulator's conduction edge over the channel's valence edge is 0.52 eV above one group's measured value, and the barrier for holes is within 0.1 eV of what follows from that group's gap of the insulator. This design may miss by another amount.", "this_stack": {"electron_barrier_ev": 2.882, "hole_barrier_ev": 2.669, "r2scan_gap_at_one_k_point_ev": 0.045}, "mean_of_all_stacks": {"electron_barrier_ev": 2.631, "hole_barrier_ev": 2.916, "percent_with_a_gap": 80.0}, "partly_crystallised": false, "strongest_bragg_peak_of_the_cations": 0.319, "mean_atom_of_the_channel_faces": {"bonds_to_insulator_anions": 1.875, "bonds_to_insulator_cations": 0.0, "bonds_along_the_face": 0.125, "share_with_under_four_bonds": 0.062}, "largest_force_left_ev_angstrom": 0.175, "quench_ps": 13.8, "structure_from_learned_potential": {"lattice_angstrom": [[11.361, 0.0, 0.0], [0.0, 11.361, 0.0], [0.0, 0.0, 31.086]], "sites_fractional": [["Ge", 0.0203, 0.0306, 0.4693], ["Ge", 0.2316, 0.2413, 0.4557], ["Ge", 0.9836, 0.5015, 0.4467], ["Ge", 0.2873, 0.795, 0.453], ["Ge", 0.4927, 0.9936, 0.4386], ["Ge", 0.6978, 0.2061, 0.4625], ["Ge", 0.5478, 0.5399, 0.4563], ["Ge", 0.7034, 0.7086, 0.457], ["Ge", 0.1196, 0.3729, 0.4085], ["Ge", 0.3649, 0.1351, 0.406], ["Ge", 0.1229, 0.8918, 0.4149], ["Ge", 0.3825, 0.6284, 0.4131], ["Ge", 0.6292, 0.3731, 0.4143], ["Ge", 0.8708, 0.1244, 0.4195], ["Ge", 0.629, 0.8605, 0.4063], ["Ge", 0.8671, 0.6425, 0.4084], ["Ge", 0.992, 0.2447, 0.367], ["Ge", 0.2456, 0.002, 0.3643], ["Ge", 0.0047, 0.7608, 0.3668], ["Ge", 0.2521, 0.5013, 0.3675], ["Ge", 0.5009, 0.2571, 0.3656], ["Ge", 0.7562, 0.9992, 0.3677], ["Ge", 0.4977, 0.7454, 0.3628], ["Ge", 0.752, 0.4992, 0.366], ["Ge", 0.125, 0.125, 0.3198], ["Ge", 0.375, 0.375, 0.3198], ["Ge", 0.125, 0.625, 0.3198], ["Ge", 0.375, 0.875, 0.3198], ["Ge", 0.625, 0.125, 0.3198], ["Ge", 0.875, 0.375, 0.3198], ["Ge", 0.625, 0.625, 0.3198], ["Ge", 0.875, 0.875, 0.3198], ["Ge", 0.0, 0.0, 0.2741], ["Ge", 0.25, 0.25, 0.2741], ["Ge", 0.0, 0.5, 0.2741], ["Ge", 0.25, 0.75, 0.2741], ["Ge", 0.5, 0.0, 0.2741], ["Ge", 0.75, 0.25, 0.2741], ["Ge", 0.5, 0.5, 0.2741], ["Ge", 0.75, 0.75, 0.2741], ["Ge", 0.125, 0.375, 0.2284], ["Ge", 0.375, 0.125, 0.2284], ["Ge", 0.125, 0.875, 0.2284], ["Ge", 0.375, 0.625, 0.2284], ["Ge", 0.625, 0.375, 0.2284], ["Ge", 0.875, 0.125, 0.2284], ["Ge", 0.625, 0.875, 0.2284], ["Ge", 0.875, 0.625, 0.2284], ["Ge", 0.0, 0.25, 0.1827], ["Ge", 0.25, 0.0, 0.1827], ["Ge", 0.0, 0.75, 0.1827], ["Ge", 0.25, 0.5, 0.1827], ["Ge", 0.5, 0.25, 0.1827], ["Ge", 0.75, 0.0, 0.1827], ["Ge", 0.5, 0.75, 0.1827], ["Ge", 0.75, 0.5, 0.1827], ["Ge", 0.125, 0.125, 0.137], ["Ge", 0.375, 0.375, 0.137], ["Ge", 0.125, 0.625, 0.137], ["Ge", 0.375, 0.875, 0.137], ["Ge", 0.625, 0.125, 0.137], ["Ge", 0.875, 0.375, 0.137], ["Ge", 0.625, 0.625, 0.137], ["Ge", 0.875, 0.875, 0.137], ["Ge", 0.0057, 0.0, 0.0884], ["Ge", 0.2509, 0.2482, 0.0921], ["Ge", 0.0045, 0.4953, 0.0887], ["Ge", 0.2573, 0.7483, 0.0893], ["Ge", 0.5054, 0.9968, 0.0892], ["Ge", 0.7611, 0.2434, 0.0894], ["Ge", 0.5043, 0.4967, 0.0922], ["Ge", 0.7541, 0.7499, 0.0916], ["Ge", 0.1262, 0.3591, 0.043], ["Ge", 0.3778, 0.1261, 0.0461], ["Ge", 0.1432, 0.8778, 0.0417], ["Ge", 0.3871, 0.621, 0.0457], ["Ge", 0.6378, 0.3812, 0.0467], ["Ge", 0.868, 0.1061, 0.0397], ["Ge", 0.6389, 0.8741, 0.0429], ["Ge", 0.8847, 0.6348, 0.0459], ["Ge", 0.0169, 0.219, 0.9935], ["Ge", 0.2555, 0.0204, 0.9929], ["Ge", 0.9994, 0.7697, 0.9989], ["Ge", 0.2513, 0.5, 0.0047], ["Ge", 0.5031, 0.2594, 0.0062], ["Ge", 0.7653, 0.9451, 0.9818], ["Ge", 0.5329, 0.7261, 0.9998], ["Ge", 0.7485, 0.5216, 0.0016], ["O", 0.6752, 0.8615, 0.5972], ["O", 0.3538, 0.1259, 0.7142], ["O", 0.0403, 0.2331, 0.8526], ["O", 0.5942, 0.0875, 0.4645], ["O", 0.7777, 0.5537, 0.5533], ["O", 0.7542, 0.0104, 0.8413], ["O", 0.5045, 0.2836, 0.6881], ["Hf", 0.7639, 0.1006, 0.6633], ["O", 0.2691, 0.5099, 0.5581], ["Hf", 0.9934, 0.9049, 0.6982], ["O", 0.1626, 0.0971, 0.7793], ["O", 0.0135, 0.7275, 0.9445], ["O", 0.7268, 0.4663, 0.6828], ["O", 0.6881, 0.2323, 0.5168], ["O", 0.6461, 0.8815, 0.786], ["Y", 0.9349, 0.8575, 0.9005], ["O", 0.506, 0.5952, 0.8949], ["O", 0.4001, 0.2274, 0.569], ["O", 0.8395, 0.6424, 0.6332], ["O", 0.3302, 0.777, 0.8476], ["Hf", 0.2525, 0.1496, 0.5982], ["O", 0.0451, 0.489, 0.9047], ["O", 0.6331, 0.746, 0.6959], ["Hf", 0.6562, 0.7123, 0.9082], ["O", 0.9317, 0.7935, 0.5772], ["O", 0.2286, 0.745, 0.501], ["Hf", 0.4167, 0.1528, 0.9034], ["O", 0.8246, 0.4362, 0.9654], ["O", 0.1624, 0.9623, 0.698], ["O", 0.1374, 0.1337, 0.4793], ["O", 0.6454, 0.1571, 0.6216], ["O", 0.9866, 0.8879, 0.8286], ["O", 0.2949, 0.4851, 0.7031], ["O", 0.8387, 0.7076, 0.7761], ["O", 0.8806, 0.9679, 0.6562], ["Hf", 0.2756, 0.7119, 0.7426], ["O", 0.9092, 0.4774, 0.8356], ["Hf", 0.3216, 0.3048, 0.7061], ["Hf", 0.568, 0.002, 0.8313], ["O", 0.7637, 0.5674, 0.8948], ["Hf", 0.1581, 0.6202, 0.9257], ["O", 0.8778, 0.2396, 0.6709], ["O", 0.6215, 0.6388, 0.6061], ["O", 0.5127, 0.7914, 0.9484], ["Hf", 0.1599, 0.6321, 0.5416], ["Hf", 0.7774, 0.243, 0.5712], ["O", 0.4726, 0.2696, 0.9524], ["O", 0.5493, 0.8142, 0.8671], ["Hf", 0.3956, 0.3975, 0.5434], ["O", 0.0735, 0.8659, 0.634], ["Hf", 0.7963, 0.6098, 0.8288], ["O", 0.4041, 0.0064, 0.8638], ["Hf", 0.8811, 0.4231, 0.9043], ["O", 0.0189, 0.5728, 0.575], ["Hf", 0.1087, 0.4848, 0.7239], ["O", 0.6434, 0.3608, 0.5921], ["Hf", 0.5377, 0.8552, 0.737], ["O", 0.1363, 0.1132, 0.9726], ["O", 0.3222, 0.2562, 0.6446], ["O", 0.2673, 0.7588, 0.9307], ["Hf", 0.0562, 0.2294, 0.7911], ["O", 0.2552, 0.2063, 0.8973], ["O", 0.994, 0.2636, 0.94], ["O", 0.9294, 0.0478, 0.9031], ["O", 0.149, 0.9643, 0.8858], ["O", 0.3208, 0.003, 0.6233], ["O", 0.2575, 0.5366, 0.8735], ["Hf", 0.015, 0.3385, 0.6463], ["O", 0.8914, 0.9511, 0.7463], ["Hf", 0.5037, 0.276, 0.6245], ["Hf", 0.2568, 0.8592, 0.6488], ["O", 0.138, 0.5994, 0.9912], ["O", 0.1142, 0.2647, 0.6059], ["O", 0.1898, 0.7073, 0.5994], ["Hf", 0.3881, 0.8574, 0.9051], ["O", 0.9627, 0.9755, 0.5163], ["O", 0.4497, 0.9893, 0.7727], ["Hf", 0.5299, 0.1423, 0.7344], ["O", 0.7488, 0.8445, 0.936], ["O", 0.5047, 0.489, 0.5071], ["O", 0.7397, 0.7643, 0.5072], ["O", 0.0879, 0.7011, 0.8652], ["Hf", 0.7685, 0.7314, 0.5695], ["O", 0.5888, 0.993, 0.6986], ["Hf", 0.4713, 0.6629, 0.8303], ["O", 0.86, 0.4442, 0.473], ["Y", 0.3007, 0.5658, 0.6349], ["O", 0.9699, 0.7323, 0.6935], ["O", 0.2086, 0.6984, 0.6837], ["O", 0.4343, 0.4896, 0.8243], ["Y", 0.8095, 0.6346, 0.7098], ["O", 0.7949, 0.7676, 0.8592], ["O", 0.3981, 0.8983, 0.4696], ["Hf", 0.0928, 0.1362, 0.902], ["O", 0.0562, 0.5432, 0.4958], ["Hf", 0.919, 0.4616, 0.5373], ["O", 0.3549, 0.0077, 0.9476], ["O", 0.132, 0.3835, 0.7799], ["O", 0.8745, 0.3932, 0.6048], ["Hf", 0.0184, 0.6862, 0.6295], ["O", 0.0804, 0.513, 0.6549], ["O", 0.2061, 0.8459, 0.7755], ["O", 0.132, 0.3136, 0.6991], ["Hf", 0.1584, 0.844, 0.8401], ["O", 0.4223, 0.2977, 0.7626], ["O", 0.9046, 0.2402, 0.7643], ["Hf", 0.9765, 0.9719, 0.584], ["O", 0.6788, 0.3891, 0.775], ["O", 0.4414, 0.709, 0.7663], ["O", 0.5789, 0.161, 0.7984], ["Hf", 0.5325, 0.3447, 0.807], ["Hf", 0.5709, 0.7783, 0.6367], ["O", 0.3636, 0.8582, 0.7081], ["O", 0.4004, 0.7463, 0.6313], ["O", 0.6317, 0.6153, 0.8153], ["Hf", 0.2742, 0.0009, 0.7472], ["Hf", 0.7673, 0.1205, 0.8957], ["O", 0.734, 0.0818, 0.9585], ["O", 0.8567, 0.1009, 0.5939], ["O", 0.9297, 0.4714, 0.7244], ["O", 0.1272, 0.0441, 0.5752], ["O", 0.3045, 0.4849, 0.9508], ["Y", 0.0997, 0.5135, 0.8342], ["O", 0.788, 0.2857, 0.8838], ["O", 0.4359, 0.4394, 0.6076], ["O", 0.9115, 0.2907, 0.5348], ["O", 0.6991, 0.1859, 0.7162], ["Hf", 0.8297, 0.8834, 0.8004], ["Hf", 0.7942, 0.3353, 0.7307], ["O", 0.3037, 0.323, 0.4946], ["O", 0.4654, 0.3036, 0.8683], ["O", 0.9202, 0.9071, 0.9836], ["Hf", 0.7281, 0.4961, 0.6199], ["Hf", 0.3983, 0.4581, 0.8941], ["O", 0.1528, 0.6084, 0.7693], ["O", 0.6462, 0.6267, 0.9747], ["O", 0.5899, 0.0995, 0.8869]]}, "structure_after_r2scan": {"lattice_angstrom": [[11.361, 0.0, 0.0], [0.0, 11.361, 0.0], [0.0, 0.0, 31.086]], "sites_fractional": [["Ge", 0.025, 0.0199, 0.4624], ["Ge", 0.2266, 0.2371, 0.4564], ["Ge", 0.975, 0.491, 0.4469], ["Ge", 0.2865, 0.7904, 0.4561], ["Ge", 0.4893, 0.9908, 0.4437], ["Ge", 0.6934, 0.2026, 0.4643], ["Ge", 0.54, 0.5339, 0.4574], ["Ge", 0.6961, 0.7008, 0.4566], ["Ge", 0.1176, 0.3702, 0.4088], ["Ge", 0.3652, 0.1321, 0.4079], ["Ge", 0.1288, 0.8835, 0.4123], ["Ge", 0.3798, 0.6262, 0.4137], ["Ge", 0.6249, 0.3695, 0.4154], ["Ge", 0.8664, 0.1201, 0.4192], ["Ge", 0.6242, 0.8601, 0.4081], ["Ge", 0.8646, 0.6377, 0.4096], ["Ge", 0.9896, 0.242, 0.3669], ["Ge", 0.2477, 0.0014, 0.3639], ["Ge", 0.0016, 0.7559, 0.3666], ["Ge", 0.2498, 0.5005, 0.3674], ["Ge", 0.4997, 0.2541, 0.366], ["Ge", 0.7517, 0.9964, 0.3678], ["Ge", 0.4953, 0.7446, 0.3634], ["Ge", 0.7493, 0.4958, 0.3665], ["Ge", 0.125, 0.125, 0.3198], ["Ge", 0.375, 0.375, 0.3198], ["Ge", 0.125, 0.625, 0.3198], ["Ge", 0.375, 0.875, 0.3198], ["Ge", 0.625, 0.125, 0.3198], ["Ge", 0.875, 0.375, 0.3198], ["Ge", 0.625, 0.625, 0.3198], ["Ge", 0.875, 0.875, 0.3198], ["Ge", 0.0, 0.0, 0.2741], ["Ge", 0.25, 0.25, 0.2741], ["Ge", 0.0, 0.5, 0.2741], ["Ge", 0.25, 0.75, 0.2741], ["Ge", 0.5, 0.0, 0.2741], ["Ge", 0.75, 0.25, 0.2741], ["Ge", 0.5, 0.5, 0.2741], ["Ge", 0.75, 0.75, 0.2741], ["Ge", 0.125, 0.375, 0.2284], ["Ge", 0.375, 0.125, 0.2284], ["Ge", 0.125, 0.875, 0.2284], ["Ge", 0.375, 0.625, 0.2284], ["Ge", 0.625, 0.375, 0.2284], ["Ge", 0.875, 0.125, 0.2284], ["Ge", 0.625, 0.875, 0.2284], ["Ge", 0.875, 0.625, 0.2284], ["Ge", 0.0, 0.25, 0.1827], ["Ge", 0.25, 0.0, 0.1827], ["Ge", 0.0, 0.75, 0.1827], ["Ge", 0.25, 0.5, 0.1827], ["Ge", 0.5, 0.25, 0.1827], ["Ge", 0.75, 0.0, 0.1827], ["Ge", 0.5, 0.75, 0.1827], ["Ge", 0.75, 0.5, 0.1827], ["Ge", 0.125, 0.125, 0.137], ["Ge", 0.375, 0.375, 0.137], ["Ge", 0.125, 0.625, 0.137], ["Ge", 0.375, 0.875, 0.137], ["Ge", 0.625, 0.125, 0.137], ["Ge", 0.875, 0.375, 0.137], ["Ge", 0.625, 0.625, 0.137], ["Ge", 0.875, 0.875, 0.137], ["Ge", 0.0044, 0.001, 0.0897], ["Ge", 0.2466, 0.2498, 0.0941], ["Ge", 0.0028, 0.4955, 0.0895], ["Ge", 0.2556, 0.7481, 0.0901], ["Ge", 0.5027, 0.9973, 0.0902], ["Ge", 0.7543, 0.2467, 0.0901], ["Ge", 0.5004, 0.5003, 0.0931], ["Ge", 0.751, 0.7506, 0.0924], ["Ge", 0.1227, 0.358, 0.0444], ["Ge", 0.3681, 0.1254, 0.0492], ["Ge", 0.1386, 0.8771, 0.0437], ["Ge", 0.3797, 0.6188, 0.0454], ["Ge", 0.6303, 0.3838, 0.0477], ["Ge", 0.8677, 0.1097, 0.0416], ["Ge", 0.626, 0.8674, 0.0441], ["Ge", 0.8771, 0.6293, 0.047], ["Ge", 0.0118, 0.2183, 0.996], ["Ge", 0.2456, 0.0212, 0.9967], ["Ge", 0.9788, 0.7816, 0.0058], ["Ge", 0.2577, 0.4844, 0.0056], ["Ge", 0.4919, 0.2592, 0.0096], ["Ge", 0.7394, 0.9277, 0.9807], ["Ge", 0.5245, 0.7213, 0.9993], ["Ge", 0.739, 0.5212, 0.0021], ["O", 0.6487, 0.8409, 0.5959], ["O", 0.3191, 0.1461, 0.7268], ["O", 0.0379, 0.2324, 0.8551], ["O", 0.5884, 0.0856, 0.471], ["O", 0.7635, 0.5348, 0.5564], ["O", 0.7388, 0.9911, 0.8451], ["O", 0.4836, 0.2659, 0.6884], ["Hf", 0.726, 0.1035, 0.6804], ["O", 0.2548, 0.503, 0.5606], ["Hf", 0.9642, 0.9072, 0.6959], ["O", 0.1384, 0.0747, 0.7866], ["O", 0.9961, 0.7444, 0.9512], ["O", 0.7086, 0.461, 0.6866], ["O", 0.6933, 0.2371, 0.5183], ["O", 0.6237, 0.8765, 0.7874], ["Y", 0.9195, 0.8486, 0.8971], ["O", 0.4788, 0.605, 0.9014], ["O", 0.3837, 0.2202, 0.5725], ["O", 0.8208, 0.6289, 0.6327], ["O", 0.3054, 0.7746, 0.8538], ["Hf", 0.2318, 0.1416, 0.6018], ["O", 0.0206, 0.5031, 0.9084], ["O", 0.6094, 0.7523, 0.6952], ["Hf", 0.6429, 0.6999, 0.9017], ["O", 0.9138, 0.7786, 0.5764], ["O", 0.2238, 0.7338, 0.5027], ["Hf", 0.4081, 0.15, 0.9061], ["O", 0.8154, 0.4336, 0.967], ["O", 0.1364, 0.9573, 0.6996], ["O", 0.1304, 0.1287, 0.4779], ["O", 0.6473, 0.1544, 0.6285], ["O", 0.9676, 0.8828, 0.8275], ["O", 0.278, 0.4989, 0.7073], ["O", 0.8009, 0.6868, 0.7761], ["O", 0.8474, 0.9917, 0.6627], ["Hf", 0.2632, 0.7026, 0.7403], ["O", 0.9044, 0.4707, 0.838], ["Hf", 0.3093, 0.3147, 0.7066], ["Hf", 0.5499, 0.9925, 0.8356], ["O", 0.7408, 0.5436, 0.8929], ["Hf", 0.1318, 0.6387, 0.928], ["O", 0.8558, 0.2434, 0.6851], ["O", 0.6017, 0.6176, 0.6092], ["O", 0.5051, 0.7966, 0.9505], ["Hf", 0.1444, 0.6226, 0.5417], ["Hf", 0.7769, 0.2213, 0.5736], ["O", 0.4968, 0.2201, 0.9576], ["O", 0.5264, 0.822, 0.8689], ["Hf", 0.3845, 0.393, 0.5452], ["O", 0.048, 0.8665, 0.6324], ["Hf", 0.7669, 0.5716, 0.8244], ["O", 0.3859, 0.0071, 0.867], ["Hf", 0.8678, 0.4166, 0.9053], ["O", 0.0058, 0.5578, 0.5766], ["Hf", 0.0896, 0.4848, 0.7288], ["O", 0.6267, 0.345, 0.5928], ["Hf", 0.5173, 0.8594, 0.7375], ["O", 0.1211, 0.1053, 0.9768], ["O", 0.2963, 0.2703, 0.646], ["O", 0.2559, 0.7602, 0.9398], ["Hf", 0.0503, 0.227, 0.7936], ["O", 0.2451, 0.206, 0.9062], ["O", 0.9866, 0.2617, 0.9428], ["O", 0.9201, 0.0399, 0.9067], ["O", 0.139, 0.9653, 0.8863], ["O", 0.3012, 0.0085, 0.6326], ["O", 0.2369, 0.5309, 0.8875], ["Hf", 0.9923, 0.3267, 0.6544], ["O", 0.8668, 0.9286, 0.7477], ["Hf", 0.4882, 0.2675, 0.6248], ["Hf", 0.2302, 0.8541, 0.6483], ["O", 0.1432, 0.5742, 0.9874], ["O", 0.0789, 0.22, 0.6206], ["O", 0.1671, 0.7032, 0.5995], ["Hf", 0.3709, 0.8569, 0.9097], ["O", 0.977, 0.9418, 0.5069], ["O", 0.4285, 0.9902, 0.774], ["Hf", 0.5005, 0.1503, 0.7437], ["O", 0.7428, 0.8308, 0.9353], ["O", 0.4901, 0.4865, 0.5082], ["O", 0.7266, 0.748, 0.5086], ["O", 0.0737, 0.712, 0.8679], ["Hf", 0.7502, 0.7144, 0.5705], ["O", 0.5783, 0.0096, 0.7062], ["Hf", 0.4402, 0.6676, 0.833], ["O", 0.8549, 0.4258, 0.4735], ["Y", 0.2765, 0.5578, 0.6349], ["O", 0.9412, 0.7343, 0.691], ["O", 0.1803, 0.7024, 0.6837], ["O", 0.4141, 0.4919, 0.8298], ["Y", 0.7837, 0.6351, 0.7078], ["O", 0.7888, 0.7448, 0.8586], ["O", 0.3934, 0.8956, 0.4744], ["Hf", 0.0835, 0.1329, 0.9043], ["O", 0.0441, 0.534, 0.4969], ["Hf", 0.907, 0.4501, 0.5373], ["O", 0.3403, 0.0041, 0.9515], ["O", 0.1213, 0.3862, 0.7855], ["O", 0.8572, 0.3712, 0.6116], ["Hf", 0.9975, 0.6791, 0.6295], ["O", 0.0622, 0.5042, 0.6585], ["O", 0.2032, 0.8376, 0.7763], ["O", 0.1163, 0.3146, 0.707], ["Hf", 0.1406, 0.8539, 0.8379], ["O", 0.4275, 0.321, 0.7633], ["O", 0.8925, 0.2482, 0.7732], ["Hf", 0.9771, 0.9543, 0.5718], ["O", 0.6801, 0.4249, 0.7906], ["O", 0.4269, 0.7094, 0.7687], ["O", 0.5495, 0.1672, 0.8072], ["Hf", 0.5221, 0.3514, 0.8136], ["Hf", 0.5459, 0.7591, 0.6349], ["O", 0.3459, 0.8562, 0.708], ["O", 0.3731, 0.7371, 0.6319], ["O", 0.607, 0.6358, 0.8348], ["Hf", 0.2488, 0.9963, 0.7473], ["Hf", 0.7563, 0.1079, 0.8978], ["O", 0.726, 0.0708, 0.9619], ["O", 0.8502, 0.0662, 0.5777], ["O", 0.9118, 0.4787, 0.7304], ["O", 0.1313, 0.03, 0.57], ["O", 0.3533, 0.4304, 0.9648], ["Y", 0.0897, 0.5168, 0.8391], ["O", 0.7796, 0.2723, 0.8863], ["O", 0.4234, 0.4336, 0.61], ["O", 0.9166, 0.282, 0.542], ["O", 0.6707, 0.2067, 0.7324], ["Hf", 0.8052, 0.8608, 0.8019], ["Hf", 0.7843, 0.3422, 0.7382], ["O", 0.2906, 0.3161, 0.4982], ["O", 0.4575, 0.3077, 0.8748], ["O", 0.889, 0.9113, 0.9995], ["Hf", 0.7125, 0.4765, 0.6215], ["Hf", 0.3869, 0.4595, 0.9008], ["O", 0.141, 0.6104, 0.7725], ["O", 0.6376, 0.6232, 0.9751], ["O", 0.5787, 0.0862, 0.8907]]}, "definitions": "The barrier for holes is the channel's valence edge less the insulator's, and that for electrons is the insulator's conduction edge less the channel's. By our own rule, the glass's valence edge passes over one filled level for every 20 anions, which in oxides usually puts it 0.2 to 0.7 eV under the highest, and with nitrogen can put it further. Its conduction edge passes over up to as many empty levels that are spread over fewer than ten atoms.", "run_times": ["r²SCAN and HSE06 on the channel's crystal in our DFT code (8 atoms): 44 s on 16 vCPUs (Intel Xeon).", "melt, quench and vibrations of the glass with PET-MAD, 6 runs (106 atoms): 2,317 to 2,906 s each on 4 vCPUs (AMD EPYC).", "r²SCAN relaxation of the glass in our DFT code, 6 runs (106 atoms): 122 to 735 s each on 16 vCPUs (AMD EPYC, Intel Xeon).", "levels of the glass in our DFT code, once with HSE06 and twice with dielectric-dependent PBE0, 6 runs (106 atoms): 489 to 1,132 s each on 16 vCPUs (AMD EPYC, Intel Xeon).", "melt and quench of the insulator on the channel with PET-MAD, 10 runs (225 atoms): 771 to 1,167 s each on 16 vCPUs (AMD EPYC, Intel Xeon).", "r²SCAN relaxation of the stack in our DFT code, 10 runs (225 atoms): 442 to 1,958 s each on 16 vCPUs (AMD EPYC, Intel Xeon)."]}